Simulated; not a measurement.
{"formula": "AgAlSi3O8", "space_group": "P-1", "property": "effective masses", "method": {"name": "r²SCAN without spin–orbit coupling or phonons, as the bare bands' conductivity masses, averaged over each edge's carriers at 300 K", "program": "The DFT code and BoltzTraP2 26.3.1", "known_error": "We have no test on bands as narrow as its holes', whose masses depend strongly on the functional, and whose real carriers often hop as small polarons, while in our tests the electrons' masses of 12 semiconductors were 8% off HSE06's."}, "notes": ["A carrier's mass is the harmonic mean over directions.", "The distance to the next band is the least at one k-point, among the states within 0.1 eV of the edge.", "A density-of-states mass gives the effective density of states at 300 K, and can lie under the conductivity mass where a band isn't parabolic.", "Values are capped at 50 mₑ. A heavier mass is only rough, and the interpolation's noise can make it far too light.", "Coordinates of k are in the reciprocal axes of the conventional cell.", "The remaining notes are on the crystal's structure and ground state.", "r²SCAN puts Cu's and Ag's filled d levels too high, so such a compound's gap is typically 0.8 to 1.5 eV too narrow, and can close."], "values": {"electron_mass_mₑ": 0.55, "electron_masses_by_direction_mₑ": {"at 11° from [1−10]": 0.52, "at 10° from [111]": 0.55, "at 19° from c": 0.59}, "electron_density_of_states_mass_mₑ": 0.54, "effective_density_of_conduction_states_at_300_K_per_cm3": 1e+19, "conduction_bottom_at": "Γ", "distance_to_the_next_conduction_band_eV": 2.04, "hole_mass_mₑ": 22, "hole_masses_by_direction_mₑ": {"at 8° from a": 8.8, "at 18° from [011]": 41, "at 6° from [01−1]": "over 50"}, "hole_density_of_states_mass_mₑ": 15, "effective_density_of_valence_states_at_300_K_per_cm3": 1.5e+21, "valence_top_at": "zone-boundary point k = (0.5, 0, 0)", "distance_to_the_next_valence_band_eV": 0.02}, "structure": {"cell": {"a": 7.18, "b": 7.504, "c": 7.762, "alpha": 114.36, "beta": 108.44, "gamma": 99.65}, "sites": [["Ag", "2i", 0.1583, 0.2852, 0.2653], ["Al", "2i", 0.2044, 0.8412, 0.1758], ["Si", "2i", 0.24, 0.1877, 0.8182], ["Si", "2i", 0.3094, 0.5874, 0.8043], ["Si", "2i", 0.3629, 0.8064, 0.5649], ["O", "2i", 0.0379, 0.1293, 0.8571], ["O", "2i", 0.1804, 0.703, 0.9202], ["O", "2i", 0.2264, 0.339, 0.7166], ["O", "2i", 0.262, 0.9798, 0.6606], ["O", "2i", 0.2812, 0.7174, 0.3182], ["O", "2i", 0.2783, 0.6095, 0.5969], ["O", "2i", 0.3855, 0.0952, 0.3071], ["O", "2i", 0.4433, 0.3113, 0.0425]], "relaxed_in": "r²SCAN", "starting_structure": "a calculated one from the Materials Project"}, "ground_state": {"method": "r²SCAN", "program": "dft", "energy_above_hull_meV_per_atom": 16, "magnetic_order": "none"}, "notes_on_the_results": {"notes": ["Holes, whose edge lies at the zone-boundary point k = (0.5, 0, 0): 8.84 mₑ at 8° from a, 41.4 at 18° from [011] and 500 at 6° from [01−1], with a harmonic mean of 21.5. Their density-of-states mass, with all bands and valleys, is 15.2 mₑ. At the edge's own wavevector, the next band lies 0.18 eV lower. Among the states within 0.1 eV of the edge, that vertical distance falls to about 0.02 eV."]}, "run_times": {"this_property": ["r²SCAN single point with band energies, 5 runs (26 atoms, 36 k-points): from 16 s (bands at 92 k-points) to 26 s (bands at 320 k-points) on 16 vCPUs (AMD EPYC), summing to 1.7 min.", "BoltzTraP2, band interpolation and Boltzmann transport (26 atoms, 3 bands, 518 irreducible k-points): 7 s on 4 vCPUs (AMD EPYC).", "Together these used 28 vCPU-minutes."]}}